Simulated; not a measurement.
{"formula": "PuIBrF", "space_group": "R3m", "property": "one free layer's structure and bands, and the energy to peel it off the crystal", "method": {"name": "r²SCAN+rVV10, with HSE06 for the gap that is marked so", "program": "dft", "known_error": "Layers with moments or a Hubbard U are all but untested against measurement, and in our tests of r²SCAN+rVV10 on others its exfoliation energies lay within the wide scatter of measurements for three crystals and 35% under the one measurement for a fourth, the gaps of 11 monolayers were on average a fifth narrower than tunnelling spectra give on a substrate (which itself narrows them), and the ionisation energies of three dichalcogenides were within 0.15 eV of the usual values on a substrate, so that with the narrow gaps their affinities came out 0.4 to 0.6 eV too large, while wide-gap BN's ionisation energy was 1.5 eV too small. Those tests were all without HSE06."}, "notes": ["Here k is in the reciprocal vectors of the layer's cell.", "The f electrons may fill other orbitals in each run in HSE06 or with spin–orbit coupling, which isn't checked, so those gaps are less sure.", "The layer is polar, so its ionisation energies and affinities are for its lower face and then its upper one, by the heights in its structure.", "The layer's other figures leave out spin–orbit coupling.", "The free layer keeps the order of spins that it has within the crystal, and no other was tried.", "The crystal's spins or orbitals distort it. The bulk structure given here averages that out, but the layer keeps it, and its strain and contacts are counted from the distorted crystal.", "The shortest contact between the crystal's layers is I–Br.", "The layer was relaxed with about 14 Å of vacuum between its images, keeping its symmetry, and wasn't tested for distortions or unstable vibrations. Its cell is converged to about 0.3% by its stress, with any steps made between relaxations in fixed cells.", "The space group and the ground state are the bulk crystal's, as are the sizes of the errors in the later notes, though their warnings about the method hold for the layer too.", "The remaining notes are on the crystal's structure and ground state.", "A partly filled 5f shell has several states in r²SCAN, and a calculation can end in one that is up to 0.1 eV per atom above the lowest, with another gap and another ranking of the magnetic orders.", "r²SCAN puts the filled 5f levels of plutonium too high and the empty ones too low, so the real gap may be much wider than r²SCAN's, as it was by 1.5 to 2 eV in our tests of three dioxides.", "r²SCAN+rVV10 can choose the wrong magnetic order, or give one to a crystal that really has none."], "caution": "Some of these results are doubtful; see the notes after them.", "values": {"exfoliation_energy_meV_per_Å2": 13.0, "exfoliation_energy_meV_per_atom": 49, "layer_band_gap_eV": 0.58, "layer_gap_is_direct": null, "layer_least_direct_gap_within_one_spin_eV": 0.59, "layer_least_direct_gap_at": "k = (0.5, −0.5)", "layer_band_gap_hse06_eV": 2.65, "layer_band_gap_with_spin_orbit_eV": 0.5, "layer_ionisation_energy_eV": [5.71, 5.75], "layer_electron_affinity_eV": [5.13, 5.17], "layer_step_in_vacuum_level_eV": 0.04, "layer_magnetic_order": "ferromagnetic", "layer_net_moment_μB_per_formula_unit": 5.0, "layer_thickness_between_outermost_nuclei_Å": 4.12, "layer_strain_when_freed_percent": 0.0, "layer_spacing_in_the_crystal_Å": 7.38, "shortest_contact_between_layers_Å": 4.05}, "structure": {"free_layer": {"layer_group_in_its_standard_setting": "cm11", "cell": {"a": 4.153, "b": 4.153, "gamma": 119.7}, "columns": ["element", "x", "y", "height_Å", "moment_within_its_sphere_μB"], "atoms": [["Pu", 0.8338, 0.1662, -0.153, 4.48], ["I", 0.5046, 0.4954, 2.058, -0.04], ["Br", 0.5014, 0.4986, -2.058, -0.03], ["F", 0.1661, 0.8339, -0.147, 0.0]], "relaxed_in": "r²SCAN+rVV10"}, "bulk_crystal": {"cell": {"a": 4.16, "c": 22.136}, "sites": [["Pu", "3a", 0, 0, 0], ["I", "3a", 0, 0, 0.2335], ["Br", "3a", 0, 0, 0.4192], ["F", "3a", 0, 0, 0.6663]], "relaxed_in": "r²SCAN+rVV10", "starting_structure": "a calculated one from the Alexandria database"}}, "ground_state": {"method": "r²SCAN+rVV10", "program": "dft", "energy_above_hull_meV_per_atom": 0, "magnetic_order": "ferromagnetic", "kind_of_order_is_decided_in_this_method": false}, "notes_on_the_results": {"notes": ["The layer's gap comes out indirect, with its valence top at k = (0.5, −0.5) and its conduction bottom at a point near k = (0.25, −0.25), but by under 0.1 eV, too little for the method to settle.", "In HSE06, by the DFT code, at the same positions and without spin–orbit coupling or a dipole correction, the layer's gap is 2.65 eV. The crystal's gap in HSE06 is 2.65 eV.", "In the DFT code's r²SCAN+rVV10, with no dipole correction, the layer's gap is 0.50 eV with spin–orbit coupling and 0.58 eV without. The gaps alone don't show whether it has inverted the bands. The run with the coupling was started with the spins along the layer's normal.", "The layer keeps about the crystal's gap, which suggests that its f electrons fill the same orbitals. If they don't, the exfoliation energy may be far off.", "The remaining notes are on the crystal's structure and ground state.", "The ground state's moments on plutonium are the spins alone, without the orbital moments that spin–orbit coupling brings. The real moments on plutonium, and their order, may be quite different, or they may vanish.", "The magnetic order is undecided, since an order that lay near or below parallel spins in rougher runs has no final run on this structure.", "A distortion to a lower symmetry strains the crystal by up to 0.4% and shifts atoms by up to 0.02 Å, which is averaged out in the structure that is given."]}, "run_times": {"this_property": ["r²SCAN+rVV10 single point, 5 runs (8 atoms, 200 k-points, spin-polarised): 76 s to 4.2 min each on 16 vCPUs (Intel Xeon), summing to 12 min.", "r²SCAN+rVV10 single point, 2 runs (spin-polarised, cell with vacuum): 2.6 min (4 atoms, 64 k-points) and 4.9 min (8 atoms, 40 k-points) on 4 vCPUs (Intel Xeon).", "r²SCAN+rVV10 relaxation in a fixed cell, 3 runs (8 atoms, 40 k-points, spin-polarised, cell with vacuum, 5 steps): 3.1 to 4.0 min each on 16 vCPUs (Intel Xeon), summing to 10 min.", "r²SCAN+rVV10 single point with band energies, 2 runs (4 atoms, 64 k-points, bands at 159 k-points, spin-polarised, cell with vacuum): 63 to 87 s each on 16 vCPUs (Intel Xeon).", "r²SCAN+rVV10 single point with band energies, 3 runs (4 atoms, spin-polarised, cell with vacuum): from 2.3 min to 3.6 min (both of those: 64 k-points, bands at 31 k-points) on 4 vCPUs (Intel Xeon), summing to 9.0 min.", "HSE06 single point with band energies, 4 runs (4 atoms, spin-polarised): from 3.9 min to 11 min (both of those: 64 k-points, bands at 7 k-points) on 16 vCPUs, summing to 32 min.", "PBEsol+U single point, 4 runs (4 atoms, spin-polarised): from 11 s to 37 s (both of those: 12 k-points, cell with vacuum) on 4 vCPUs (Intel Xeon), summing to 72 s.", "PBEsol+U search for the lowest filling of the orbitals, 2 runs (4 atoms, spin-polarised, light settings): 57 s (12 k-points, cell with vacuum) and 72 s (24 k-points) on 4 vCPUs (Intel Xeon).", "r²SCAN+rVV10+SOC single point with band energies, 2 runs (4 atoms, 48 k-points, cell with vacuum): 2.2 min (with a search for the band edges over many further k-points) and 2.4 min (bands at 18 k-points) on 16 vCPUs (Intel Xeon).", "Together these used 18 vCPU-hours."]}}